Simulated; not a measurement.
{"formula": "ZnSe2", "space_group": "Pa-3", "property": "surface energy and band edges", "of": {"face": "(1 1 0)", "terminations": ["ZnSe2 (out of Zn2Se2), with Se at 1.26 Å beneath it as cut", "Se, with Zn (out of Zn2Se2) at 0.97 Å and Se at 1.93 Å beneath it as cut"]}, "method": {"name": "r²SCAN on a slab, with HSE06 for the band edges that are marked so", "program": "dft", "known_error": "In our tests on ten faces, ionisation energies were on average 0.4 eV off in HSE06 and 0.8 in r²SCAN, and up to 1.1 and 1.7 too low (MgO), and seven faces' affinities 0.3 and 0.4 eV off on average, and up to 0.9 and 1.2; the surface energy is untested."}, "notes": ["The cut isn't flat, but goes round some atoms.", "The cut breaks 14.2 Zn–Se (2.65 Å) bonds per nm², for the two new faces together.", "The slab's two sides differ, so its energy and stress are their means, and any pair of numbers is in the order of the terminations.", "The slab is bare and stoichiometric. A learned potential (PET-OMat) chose its cut and starting positions, from which r²SCAN relaxed it, with its middle held. A reconstruction may have been missed.", "The remaining notes are on the crystal's structure and ground state.", "The gap in r²SCAN is typically 20 to 30% too narrow, by our tests."], "values": {"mean_surface_energy_J_per_m2": 0.36, "ionisation_energy_eV": [5.12, 5.37], "electron_affinity_eV": [3.98, 4.22], "ionisation_energy_hse06_eV": [5.43, 5.68], "electron_affinity_hse06_eV": [3.77, 4.02], "mean_tensile_surface_stress_averaged_over_directions_N_per_m": 0.6, "outer_atoms_move_out_from_slab_middle_A": [{"Se": {"least": -0.05, "greatest": 0.09}, "Zn": -0.67}, {"Se": 0.07}]}, "structure": {"cell": {"a": 6.307}, "sites": [["Zn", "4a", 0, 0, 0], ["Se", "8c", 0.3917, 0.3917, 0.3917]], "relaxed_in": "r²SCAN", "starting_structure": "a calculated one from the Materials Project", "slab": {"atoms": 60, "thickness_A": 22.3, "surface_cell": {"a": 6.31, "b": 8.92, "gamma": 90.0}}}, "ground_state": {"method": "r²SCAN", "program": "dft", "energy_above_hull_meV_per_atom": 135, "magnetic_order": "none"}, "notes_on_the_results": {"notes": ["Another cut of this face gives 0.43 J/m²."]}, "run_times": {"this_property": ["The learned potential PET-OMat, first guess at the structure, which DFT may not use (12 atoms): 8 s on 4 vCPUs (AMD EPYC).", "The learned potential PET-OMat, screening and relaxations of candidate slabs, 3 runs (at most 128 atoms): from 44 s (1 face) to 5.9 min (9 faces) on 16 vCPUs (Intel Xeon), summing to 8.2 min.", "r²SCAN relaxation in a fixed cell, 8 runs (cell with vacuum): from 14 s (24 atoms, 9 k-points, 4 steps) to 2.1 min (48 atoms, 6 k-points, 6 steps) on 16 vCPUs (Intel Xeon), summing to 8.4 min.", "r²SCAN single point, 9 runs: from 4 s (12 atoms, 4×4×4 k-mesh) to 75 s (24 atoms, 16 k-points, cell with vacuum) on 4 vCPUs, summing to 5.5 min.", "r²SCAN single point, 7 runs (cell with vacuum): from 39 s (48 atoms, 8 k-points) to 80 s (72 atoms, 8 k-points) on 16 vCPUs, summing to 7.3 min.", "r²SCAN single point with band energies, 4 runs (cell with vacuum): from 99 s (36 atoms, 16 k-points, bands at 16 k-points) to 3.2 min (72 atoms, 8 k-points, bands at 14 k-points) on 16 vCPUs (Intel Xeon), summing to 10 min.", "r²SCAN single point with band energies, 2 runs (12 atoms, bands at 1 k-point): 8 s (32 k-points) and 9 s (54 k-points) on 4 vCPUs (Intel Xeon).", "HSE06 single point with band energies (12 atoms, 54 k-points, bands at 1 k-point): 32 s on 16 vCPUs (Intel Xeon).", "HSE06 single point, 4 runs (cell with vacuum): from 46 s (36 atoms, 4 k-points) to 2.9 min (48 atoms, 2 k-points) on 16 vCPUs, summing to 6.1 min.", "Together these used 11 vCPU-hours.", "These runs were for 4 cuts of its faces together."]}}